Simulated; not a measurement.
{"formula": "LiAlO2", "space_group": "I4_1/amd", "property": "electric field gradients and quadrupole couplings", "method": {"name": "r²SCAN", "program": "dft", "known_error": "In our tests on 74 crystals, 83 quadrupole couplings of various elements lay typically 10% from the measured ones, and within 25% four times in five, though small ones can be far off."}, "notes": ["The gradients are for atoms at rest. Vzz is the tensor's principal value of largest size. A coupling is the size of eQVzz/h, for the isotope's tabulated quadrupole moment Q (Stone, IAEA, INDC(NDS)-0833, 2021).", "The remaining notes are on the crystal's structure and ground state.", "The gap in r²SCAN is typically 20 to 30% too narrow, by our tests."], "values": {"sites": {"Li": {"Vzz_1e21_V_per_m2": 0.23, "asymmetry": 0.0, "isotope": "7Li", "quadrupole_coupling_size_MHz": 0.224, "highest_NQR_line_MHz": 0.112}, "Al": {"Vzz_1e21_V_per_m2": -1.68, "asymmetry": 0.0, "Vzz_axis": "along c (towards a neighbouring O)", "isotope": "27Al", "quadrupole_coupling_size_MHz": 5.97, "highest_NQR_line_MHz": 1.79}, "O": {"Vzz_1e21_V_per_m2": -4.13, "asymmetry": 0.62, "isotope": "17O", "quadrupole_coupling_size_MHz": 2.55, "highest_NQR_line_MHz": 0.719}}}, "measured": ["Measured on LiAlO2 (P41212): field gradient asymmetry 0.69 (for Li, by nuclear magnetic resonance, on a single crystal).", "Measured on LiAlO2 (P41212): field gradient asymmetry 0.656 (for Al, by nuclear magnetic resonance, on a single crystal).", "Measured on LiAlO2 (P41212): quadrupole coupling 0.115 MHz (for Li, for ⁷Li, by nuclear magnetic resonance, on a single crystal).", "Measured on LiAlO2 (P41212): quadrupole coupling 3.33 MHz (for Al, for ²⁷Al, by nuclear magnetic resonance, on a single crystal)."], "structure": {"origin_choice": 2, "cell": {"a": 3.866, "c": 8.303}, "sites": [["Li", "4a", 0, 0.75, 0.125], ["Al", "4b", 0, 0.25, 0.375], ["O", "8e", 0, 0.25, 0.1488]], "relaxed_in": "r²SCAN", "starting_structure": "a calculated one from the Open Quantum Materials Database"}, "ground_state": {"method": "r²SCAN", "program": "dft", "energy_above_hull_meV_per_atom": 32, "magnetic_order": "none"}, "notes_on_the_results": {"notes": ["By Löwdin's projections, Al's p orbital along the axis of Vzz holds 0.43 electrons, and the two across it 0.45 each on average. These counts move charge from anions to cations, so they compare only between sites with like neighbours, and to about 0.03 electron. In our tests an imbalance of under 0.2 electron followed the gradient poorly.", "The remaining notes are on the crystal's structure and ground state.", "The crystal lies 32 meV per atom above another structure of this formula, a measured one (COD 9009880) in space group R-3m."]}, "run_times": {"this_property": ["r²SCAN single point with electric field gradients (8 atoms, 600 k-points): 5 s on 4 vCPUs (AMD EPYC).", "r²SCAN single point (8 atoms, 600 k-points): 4 s on 4 vCPUs (AMD EPYC).", "Together these used 36 vCPU-seconds."]}}